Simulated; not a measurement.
{"formula": "C7H6Cl2N4", "space_group": "P2_1/c", "property": "point defect", "of": {"defect": "Br on Cl's site", "site": ["Cl", "4e", 0.2059, 0.5389, 0.8433]}, "method": {"name": "r²SCAN+rVV10 supercell at one k-point, searched from several starting structures in PBEsol, corrected for its size, and set against HSE06's band edges", "program": "VASP 6.6.1, with our DFT code for the band edges and the permittivity, and pydefect 0.10.1 for the correction"}, "notes": ["Charges from +2 to −2 were calculated, in a supercell of 228 atoms whose images lie 10.0 Å apart. There, at one mean-value k-point, away from Γ, VASP relaxed 15 defect structures with PBEsol, and then, with r²SCAN+rVV10, the best at each charge that the defect held. A relaxation stops, often at its first step in the second functional, once it is predicted to gain under 4 meV more in the first or 8 meV in the second, and that gain is counted. One that runs out of steps may have up to 50 meV left. The size correction (after Kumagai and Oba) uses a static permittivity of 2.7 to 3.8 by axis. Of two sites it is on the one that is lowest at a charge of 0, by 0.12 eV in PBEsol. Its other charges were started only there, and on another site its levels may differ.", "An electron that might trap itself beside it wasn't sought. Only the nearest neighbours are listed, so longer bonds may be left out. HSE06 often makes so wide a gap too narrow, by a few tenths of an eV or, in the widest, by over 2 eV, so levels may lie further from one edge or both than is given, and one just inside the true gap may be missed. The edges' error also passes into the formation energies of charged states, and of those with a shallow or localised carrier.", "The remaining notes are on the crystal's structure and ground state.", "In a crystal of molecules, the gap in r²SCAN+rVV10 was typically 35 to 45% narrower than by G₀W₀ in our tests."], "caution": "Some of these results are doubtful; see the notes after them.", "values": {"host_band_gap_eV": 3.65, "stable_charges": [0], "transition_levels": [], "formation_energy_with_fermi_level_at_valence_band_top_eV": {"0": 1.27}, "formation_energy_with_fermi_level_in_mid_gap_eV": 1.27, "growth_for_these_energies": {"chemical_potentials_from_elements_at_0_K_eV": {"Br": -1.08, "Cl": -0.4}, "in_equilibrium_with": ["the phases into which the crystal would decompose, in its place", "Br₂ gas at 1000 K and 1 bar", "elemental C", "solid C₂Cl₆ from the Materials Project"]}}, "structure": {"cell": {"a": 4.127, "b": 10.005, "c": 21.21, "beta": 98.42}, "sites": [["C", "4e", 0.0611, 0.0022, 0.418], ["C", "4e", 0.0725, 0.0125, 0.9248], ["C", "4e", 0.1717, 0.0027, 0.1258], ["C", "4e", 0.1542, 0.1389, 0.4378], ["C", "4e", 0.1704, 0.1426, 0.9438], ["C", "4e", 0.2816, 0.1366, 0.1513], ["C", "4e", 0.3112, 0.6176, 0.6553], ["H", "4e", 0.1573, 0.2154, 0.1216], ["H", "4e", 0.1809, 0.5678, 0.9532], ["H", "4e", 0.2032, 0.0113, 0.5908], ["H", "4e", 0.1988, 0.5719, 0.4496], ["H", "4e", 0.2301, 0.1488, 0.2001], ["H", "4e", 0.5456, 0.1496, 0.1531], ["N", "4e", 0.0108, 0.2481, 0.9107], ["N", "4e", 0.2315, 0.74, 0.6387], ["N", "4e", 0.3879, 0.1742, 0.4842], ["N", "4e", 0.4001, 0.19, 0.9887], ["Cl", "4e", 0.2059, 0.5389, 0.8433], ["Cl", "4e", 0.3892, 0.1036, 0.7794]], "relaxed_in": "r²SCAN+rVV10", "starting_structure": "a measured one from the Crystallography Open Database"}, "ground_state": {"method": "r²SCAN+rVV10", "program": "our DFT code", "energy_above_hull_meV_per_atom": 360, "magnetic_order": "none"}, "notes_on_the_results": {"notes": ["Aligned by the mean electrostatic potential, HSE06's valence-band top lies 0.37 eV below r²SCAN+rVV10's, and its conduction-band bottom 0.39 eV above r²SCAN+rVV10's, whose gap is 2.89 eV with the supercell's settings. Unless it is said below, a deep level stays put while those edges move, so its depth changes by that edge's shift.", "The defect is neutral at every Fermi level, with no level in the gap.", "At a charge of 0, it has 1 C at 1.98 Å, where Cl had 1 C at 1.82 Å.", "By these energies the crystal can't form from Cl₂, H₂ and N₂ at 1000 K and 1 bar (−1.20 eV for Cl, −0.71 eV for H and −1.03 eV for N), so, of the growths that its competing phases allow, the one that needs the least of those gases is taken, whether or not it is the best. These energies put the crystal 354 meV per atom above its competing phases of other formulas, so it is taken as level with them, which narrows the chemical potentials' range or fixes them.", "No growth is in equilibrium with so unstable a crystal. Its own atoms' chemical potentials are on average 0.35 eV higher than those that are used, and one element's may be many times that, which would shift the formation energies, but not the levels.", "The remaining notes are on the crystal's structure and ground state.", "Its volume ends 6% smaller than in the measured structure from which it began. The calculation leaves out thermal and zero-point expansion."], "on_the_method": {"known_error": "This sort of defect wasn't checked systematically, but donors' levels deeper than 0.1 eV were 0.4 eV from measured ones on average, and anion vacancies' 0.6 eV; formation energies were 0.5 eV off for Schottky and Frenkel pairs, nearly all in halides, and a like calculation of neutral oxygen vacancies was 0.8 eV off."}}, "run_times": {"this_property": ["Our DFT code, r²SCAN single point, 2 runs (76 atoms): 12 s (12 k-points) and 17 s (48 k-points) on 16 vCPUs (Intel Xeon).", "Our DFT code, r²SCAN single point with band energies, 4 runs (76 atoms): from 11 s (12 k-points, bands at 8 k-points) to 31 s (12 k-points, bands at 42 k-points) on 16 vCPUs (Intel Xeon), summing to 70 s.", "Our DFT code, HSE06 single point with band energies (76 atoms, 10 k-points, bands at 2 k-points): 4.5 min on 32 vCPUs (Intel Xeon).", "Our DFT code, r²SCAN DFPT Γ-point phonons, permittivity and Born charges with their ground state (76 atoms, 20 k-points, further k-points of its own for the field's response): 4.7 min on 16 vCPUs (Intel Xeon).", "pydefect, finite-size charge corrections, 11 runs: 3 to 5 s each on 4 vCPUs, summing to 42 s.", "Its runs, timed or not, include those on the perfect crystal, and any on an element, but not those behind its hull of competing phases."]}}